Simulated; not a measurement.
{"material": "amorphous SiO₂/largely crystalline HfO₂ with an oxide layer of 75% Ba and 25% Eu", "family": "dipole layers between amorphous silica and largely crystalline hafnia", "design": {"dopant": "Eu", "codopant": "Ba", "share": 75}, "added_cations_1e14_per_cm2": {"Ba": 5.44, "Eu": 1.81}, "method": "Learned potentials made this structure. NEP89 quenched the two films, and PET-MAD relaxed them, and then, with every mass set to 25 u, melted the middle of the stack at 5000 K, held it at 3200 K for 4.5 ps, cooled it to 1400 K in 9 ps and then to 100 K, and relaxed it. r²SCAN in VASP at 420 eV (PAW, Γ point, dipole correction) then relaxed it for up to 12 steps, towards 0.12 eV/Å. Atoms tagged 0 stayed where the potentials put them, and those tagged 2 moved as one body. A threshold shift is the vacuum step of a blank, which is the same stack with a layer of HfO₂, less this stack's. The learned potential is poor for open 4f shells, so it melted Y in place of Eu, and only the DFT relaxation tells the two apart. There Eu is trivalent, with its 4f electrons held in the core, so their levels are left out of the gap. Our DFT code has no PAW file of Eu, Gd or Yb with 4f in the core, so VASP calculated these cells. The undoped ones are our DFT code's.", "check_against_measurements": "This method missed its check: for six elements, differences between mean shifts were 0.32 V off, where 0.25 was allowed and predicting no change gives 0.44. That supports a large change's direction, and not its size. The other quantities are unchecked. No measured shift was compared for Ba. No measured shift was compared for Eu.", "limits": "There is no silicon channel, gate metal or fixed charge, and the layer was put at the interface by hand. The potentials have no explicit long-range electrostatics. PET-MAD's energies favour large dipoles more than r²SCAN's do, so it probably exaggerates differences between layers. The slab's free faces can set its gap. The melt's height is fixed by an assumed volume for each oxide, which the added thickness mostly repeats.", "note": "This is one small glass. Its step scatters from glass to glass by 0.6 to 1.2 V, depending on the layer, so only the mean of many is a prediction. A state's shares are of its weight inside VASP's PAW spheres, and another division would give other shares.", "zero_of_the_shifts": "The blank only adds HfO₂ to HfO₂, which should shift nothing, yet its vacuum step lies 0.26 ± 0.05 V from that of the stack with no layer, for an unknown cause. So the zero of these shifts is unsure by about that much, and those from the blank were mostly more negative than the measured ones.", "threshold_shift_of_all_cells_V": {"mean": -1.198, "standard_error": 0.086, "cells": 127, "mean_from_the_stack_with_no_layer": -0.934}, "r2SCAN": {"vacuum_step_hafnia_less_silica_eV": -0.373, "slab_gap_eV": 3.958, "highest_filled_state_shares": {"O": 0.96, "Si": 0.02, "Hf": 0.0, "Ba": 0.02, "Eu": 0.0}, "lowest_empty_state_shares": {"O": 0.14, "Si": 0.0, "Hf": 0.86, "Ba": 0.0, "Eu": 0.0}, "threshold_shift_V": -2.012, "largest_force_left_eV_per_angstrom": 0.163, "dopants": {"Ba": {"effective_coordination_number": 5.3, "oxygen_bond_angstrom": 2.683, "share_of_its_oxygens_on_Si": 0.74, "share_of_its_oxygens_on_Hf": 0.26}, "Eu": {"effective_coordination_number": 5.61, "oxygen_bond_angstrom": 2.315, "share_of_its_oxygens_on_Si": 0.17, "share_of_its_oxygens_on_Hf": 0.92}}, "Si_O_Si_bridges": 43, "oxygens_on_one_Si": 10, "O_O_bonds": 0}, "structure_from_the_learned_potentials": {"cell_angstrom": [10.5, 10.5, 30.0], "elements": "O Si Si Si O O O Si O O O Si Si O Si O Si Si Si O Si O O Si O O O Si Si O O O O O Si O O Si O O Si O O O O Si O O Si O O O O Si O Si O O O Si Si O O Si O O O O O O O O Hf O O Hf O O O O Hf O O Hf Hf O Hf O O O Hf O Hf O O O O O Hf O Hf O O O Hf O O Hf O O Hf Hf O O Hf O O O O Hf Hf O O O O Hf O Hf O O Hf O O O Hf O O O Hf O Hf O O Hf Ba Ba Eu O O Ba Ba O O Eu O Ba O O Ba O O", "tags": "11100011111001000110111001011001110001011000001100101011000001110010000121212211121221122211111221212111221211112122221122111122221211222222112111111111111111111", "positions_angstrom": [[4.513, 5.95, 11.707], [4.451, 4.39, 11.513], [6.548, 7.172, 9.376], [1.159, 3.825, 6.157], [6.919, 7.622, 6.172], [6.469, 1.469, 6.394], [10.368, 4.46, 10.225], [0.398, 5.128, 11.67], [4.524, 1.692, 14.223], [7.959, 0.654, 11.506], [3.521, 9.157, 11.291], [8.874, 3.632, 6.482], [10.361, 4.846, 8.658], [2.928, 1.122, 12.166], [3.841, 4.795, 5.961], [1.033, 4.197, 7.744], [7.846, 0.888, 7.071], [8.229, 1.417, 10.142], [4.656, 9.656, 10.149], [4.77, 3.497, 5.562], [7.304, 4.377, 11.019], [9.84, 1.226, 9.908], [1.872, 9.41, 13.319], [8.081, 8.376, 7.056], [1.217, 0.791, 8.394], [7.986, 3.09, 10.242], [1.856, 8.238, 7.574], [10.486, 5.547, 15.526], [0.373, 0.072, 9.55], [8.982, 2.022, 6.776], [10.392, 9.069, 9.026], [5.896, 3.697, 11.422], [5.502, 8.196, 10.111], [9.928, 6.318, 12.258], [2.26, 1.358, 7.291], [3.602, 4.779, 7.56], [3.718, 9.927, 8.784], [0.467, 2.954, 14.045], [2.317, 4.683, 5.368], [3.563, 3.635, 12.622], [3.309, 2.196, 13.322], [7.567, 8.204, 8.616], [1.594, 2.268, 6.142], [10.159, 4.002, 5.531], [4.715, 6.122, 5.639], [6.066, 3.047, 6.445], [1.793, 5.852, 11.497], [5.436, 0.391, 10.628], [0.318, 7.854, 8.05], [0.245, 6.421, 8.823], [1.149, 10.191, 10.908], [8.157, 9.908, 6.515], [0.142, 3.917, 15.357], [4.162, 3.597, 8.502], [0.468, 3.896, 12.718], [8.55, 6.271, 13.146], [7.372, 3.883, 5.92], [3.384, 2.216, 8.103], [7.768, 0.681, 8.657], [3.17, 9.232, 7.408], [5.41, 7.195, 6.649], [3.834, 4.077, 9.984], [7.132, 5.829, 10.118], [2.358, 10.117, 11.994], [5.585, 6.609, 8.164], [2.811, 0.039, 6.514], [2.025, 2.434, 14.328], [9.612, 7.793, 6.929], [8.996, 4.578, 7.805], [4.389, 8.449, 6.717], [5.712, 3.369, 8.017], [10.114, 5.733, 17.115], [4.186, 0.016, 24.203], [6.305, 1.447, 17.163], [5.658, 0.018, 22.818], [3.043, 10.496, 20.388], [2.893, 8.774, 24.575], [8.178, 7.016, 22.624], [9.906, 1.807, 14.042], [9.545, 9.002, 20.514], [7.93, 10.427, 17.058], [8.181, 3.517, 22.625], [1.727, 8.72, 20.915], [4.186, 3.517, 24.206], [6.77, 5.27, 23.11], [6.969, 8.752, 20.972], [0.757, 5.304, 18.924], [5.653, 7.018, 22.816], [0.087, 1.767, 24.626], [0.086, 8.768, 24.628], [5.821, 1.746, 19.161], [9.881, 3.952, 19.462], [8.343, 3.395, 20.552], [6.97, 1.762, 20.995], [1.766, 5.265, 20.819], [2.932, 0.018, 22.617], [5.334, 8.766, 24.631], [4.24, 8.78, 20.612], [9.438, 3.517, 24.206], [6.638, 5.344, 17.113], [1.519, 5.272, 23.104], [1.794, 1.792, 20.895], [7.116, 3.418, 19.024], [4.622, 3.445, 18.692], [1.523, 1.769, 23.103], [0.402, 7.02, 22.813], [1.544, 10.386, 18.879], [6.773, 1.767, 23.111], [7.091, 10.476, 19.102], [9.491, 1.635, 20.605], [5.706, 8.76, 19.077], [8.339, 7.178, 20.595], [5.658, 3.518, 22.819], [7.329, 5.282, 20.891], [1.522, 8.77, 23.101], [0.407, 0.019, 22.812], [0.084, 5.269, 24.628], [5.331, 5.268, 24.632], [10.004, 6.704, 19.691], [3.198, 3.492, 20.366], [9.436, 7.018, 24.206], [8.184, 0.011, 22.625], [4.344, 5.201, 20.577], [9.432, 8.853, 17.68], [1.88, 7.097, 18.787], [8.322, 0.05, 20.635], [2.93, 3.52, 22.622], [9.441, 0.015, 24.205], [8.144, 5.27, 24.579], [8.147, 1.77, 24.58], [0.466, 8.606, 19.102], [2.89, 5.273, 24.575], [4.471, 10.494, 18.752], [4.27, 1.733, 20.57], [6.771, 8.768, 23.109], [2.926, 7.027, 22.62], [0.405, 3.52, 22.813], [2.894, 1.77, 24.574], [4.183, 7.019, 24.204], [5.334, 1.767, 24.632], [3.229, 6.992, 20.401], [1.925, 3.582, 18.681], [8.144, 8.767, 24.582], [5.885, 5.203, 18.952], [2.969, 7.037, 13.506], [3.106, 6.688, 9.701], [0.41, 1.897, 19.0], [8.988, 5.894, 14.775], [1.197, 6.378, 15.001], [3.738, 1.68, 16.593], [6.173, 10.454, 13.068], [7.771, 7.639, 13.225], [4.676, 6.985, 18.846], [7.963, 7.068, 16.916], [7.206, 7.047, 19.006], [9.67, 9.907, 13.308], [7.883, 4.897, 12.466], [7.927, 0.013, 15.147], [8.02, 3.106, 16.016], [9.283, 1.343, 17.627], [6.574, 8.775, 17.169]]}, "structure_after_r2SCAN": {"cell_angstrom": [10.5, 10.5, 30.0], "elements": "O Si Si Si O O O Si O O O Si Si O Si O Si Si Si O Si O O Si O O O Si Si O O O O O Si O O Si O O Si O O O O Si O O Si O O O O Si O Si O O O Si Si O O Si O O O O O O O O Hf O O Hf O O O O Hf O O Hf Hf O Hf O O O Hf O Hf O O O O O Hf O Hf O O O Hf O O Hf O O Hf Hf O O Hf O O O O Hf Hf O O O O Hf O Hf O O Hf O O O Hf O O O Hf O Hf O O Hf Ba Ba Eu O O Ba Ba O O Eu O Ba O O Ba O O", "tags": "11100011111001000110111001011001110001011000001100101011000001110010000121212211121221122211111221212111221211112122221122111122221211222222112111111111111111111", "positions_angstrom": [[4.499, 5.948, 11.731], [4.418, 4.394, 11.466], [6.552, 7.165, 9.366], [1.159, 3.825, 6.157], [6.919, 7.622, 6.172], [6.469, 1.469, 6.394], [10.384, 4.43, 10.207], [0.368, 5.097, 11.661], [4.488, 1.506, 14.024], [7.939, 0.516, 11.475], [3.579, 9.172, 11.277], [8.874, 3.632, 6.482], [10.361, 4.846, 8.658], [2.843, 1.154, 11.964], [3.841, 4.795, 5.961], [1.033, 4.197, 7.744], [7.846, 0.888, 7.071], [8.222, 1.338, 10.147], [4.684, 9.677, 10.113], [4.77, 3.497, 5.562], [7.26, 4.296, 10.885], [9.85, 1.183, 9.957], [2.008, 9.432, 13.355], [8.081, 8.376, 7.056], [1.217, 0.791, 8.394], [7.978, 3.008, 10.183], [1.856, 8.238, 7.574], [10.327, 5.276, 15.363], [0.389, 0.056, 9.561], [8.982, 2.022, 6.776], [10.392, 9.069, 9.026], [5.825, 3.664, 11.232], [5.531, 8.205, 10.121], [9.807, 6.262, 12.15], [2.26, 1.358, 7.291], [3.602, 4.779, 7.56], [3.718, 9.927, 8.784], [0.433, 2.793, 13.924], [2.317, 4.683, 5.368], [3.58, 3.622, 12.595], [3.304, 2.139, 13.172], [7.567, 8.204, 8.616], [1.594, 2.268, 6.142], [10.159, 4.002, 5.531], [4.715, 6.122, 5.639], [6.066, 3.047, 6.445], [1.756, 5.854, 11.561], [5.455, 0.441, 10.528], [0.318, 7.854, 8.05], [0.245, 6.421, 8.823], [1.149, 10.059, 10.905], [8.157, 9.908, 6.515], [0.075, 3.653, 15.293], [4.162, 3.597, 8.502], [0.384, 3.848, 12.684], [8.455, 6.086, 13.051], [7.372, 3.883, 5.92], [3.384, 2.216, 8.103], [7.768, 0.681, 8.657], [3.17, 9.232, 7.408], [5.41, 7.195, 6.649], [3.751, 4.122, 9.956], [7.143, 5.797, 10.056], [2.386, 10.097, 11.964], [5.585, 6.609, 8.164], [2.811, 0.039, 6.514], [2.007, 2.336, 14.17], [9.612, 7.793, 6.929], [8.996, 4.578, 7.805], [4.389, 8.449, 6.717], [5.712, 3.369, 8.017], [9.832, 5.526, 16.885], [3.817, -0.368, 23.695], [5.936, 1.04, 16.713], [5.29, -0.367, 22.31], [2.684, 10.101, 19.914], [2.525, 8.389, 24.067], [7.81, 6.631, 22.116], [9.941, 1.594, 13.833], [9.163, 8.661, 19.971], [7.572, 10.074, 16.655], [7.813, 3.132, 22.117], [1.365, 8.353, 20.428], [3.818, 3.132, 23.698], [6.402, 4.885, 22.601], [6.612, 8.376, 20.486], [0.421, 4.937, 18.587], [5.285, 6.633, 22.308], [-0.282, 1.382, 24.118], [-0.282, 8.383, 24.12], [5.467, 1.383, 18.685], [9.512, 3.605, 19.014], [7.967, 3.025, 20.056], [6.602, 1.395, 20.492], [1.441, 4.89, 20.401], [2.564, -0.367, 22.109], [4.965, 8.381, 24.123], [3.893, 8.393, 20.142], [9.07, 3.132, 23.698], [6.239, 4.985, 16.62], [1.151, 4.887, 22.596], [1.454, 1.387, 20.422], [6.77, 3.037, 18.504], [4.278, 3.07, 18.237], [1.155, 1.384, 22.594], [0.034, 6.636, 22.305], [1.209, 9.972, 18.391], [6.405, 1.382, 22.603], [6.703, 10.082, 18.649], [9.124, 1.285, 20.161], [5.353, 8.382, 18.622], [7.972, 6.818, 20.101], [5.29, 3.133, 22.311], [6.954, 4.908, 20.372], [1.154, 8.385, 22.593], [0.039, -0.366, 22.304], [-0.284, 4.884, 24.12], [4.963, 4.884, 24.124], [9.718, 6.356, 19.386], [2.874, 3.111, 19.907], [9.067, 6.633, 23.697], [7.816, -0.374, 22.117], [4.003, 4.829, 20.093], [9.072, 8.512, 17.209], [1.557, 6.71, 18.356], [7.969, -0.299, 20.147], [2.562, 3.135, 22.114], [9.072, -0.37, 23.697], [7.776, 4.885, 24.071], [7.778, 1.385, 24.072], [0.119, 8.204, 18.639], [2.522, 4.889, 24.067], [4.105, 10.084, 18.294], [3.912, 1.338, 20.073], [6.403, 8.383, 22.601], [2.558, 6.642, 22.111], [0.037, 3.135, 22.305], [2.526, 1.386, 24.066], [3.814, 6.634, 23.696], [4.966, 1.382, 24.123], [2.898, 6.614, 19.938], [1.6, 3.248, 18.27], [7.776, 8.382, 24.074], [5.535, 4.834, 18.473], [2.956, 6.909, 13.664], [3.073, 6.737, 9.766], [0.079, 1.532, 18.525], [8.859, 5.504, 14.571], [0.983, 6.172, 14.809], [3.333, 1.077, 16.229], [6.072, 10.153, 12.942], [7.662, 7.428, 13.347], [4.336, 6.609, 18.377], [7.601, 6.754, 16.346], [6.868, 6.698, 18.496], [9.661, 9.728, 13.156], [7.802, 4.754, 12.345], [7.768, -0.155, 14.772], [7.644, 2.759, 15.648], [8.826, 0.977, 17.295], [6.149, 8.456, 16.655]]}, "run_times": ["melt and quench of 2 cells with the learned potential PET-MAD, 64 runs (161 atoms): 1,944 to 5,264 s each on 4 vCPUs (AMD EPYC, Intel Xeon).", "r²SCAN relaxation in VASP, 128 runs (161 atoms): 1,142 to 6,429 s each on 16 vCPUs (AMD EPYC, Intel Xeon).", "HSE06 single point in VASP, 4 runs (161 atoms): 1,401 to 2,580 s each on 16 vCPUs (AMD EPYC)."]}